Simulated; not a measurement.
{"formula": "Fe2P2O7", "space_group": "P2_1/c", "property": "magnetic ground state among collinear orders", "method": {"name": "r²SCAN+U (U = 2.5 eV on Fe)", "program": "dft", "known_error": "On oxides and halides with a U in our tests, it told rightly whether a magnet has a net moment or is an antiferromagnet in 158 of 184, missed measured ordered moments by 0.3 μB on average, and gave an order to 10 of 11 that really have none. Its competing phases and elements may have used one too. Put on one zero, their energies agreed within 0.13 meV per atom in nine of ten, but about one magnetic run in fifty ended in another state."}, "notes": ["The moments are spins alone, and a site's is that within a sphere whose radius is about 0.4 of its atom's shortest bond.", "A label such as O2 counts that element's sites, in the structure's order.", "In our tests on oxides, the gap in r²SCAN with a U missed measured ones by 0.5 eV on average, and was about as often too wide as too narrow."], "caution": "Some of these results are doubtful; see the notes after them.", "values": {"magnetic_order": "antiferromagnetic", "kind_of_order_is_decided_in_this_method": true, "net_moment_μB_per_formula_unit": 0.0, "site_moments_μB": {"Fe": [3.44, -3.44], "O2": [0.04, -0.04], "O4": [0.04, -0.04]}, "list_of_orders": [{"order": "the ground state's order (spins opposed in none of the Fe–Fe pairs at 3.30 Å, all at 3.51 Å and none at 4.51 Å)", "energy_meV_per_magnetic_atom": -2.5}, {"order": "spins opposed in none of the Fe–Fe pairs at 3.30 Å, none at 3.51 Å and all at 4.51 Å", "energy_meV_per_magnetic_atom": -1.8}, {"order": "spins opposed in none of the Fe–Fe pairs at 3.30 Å, all at 3.51 Å and all at 4.51 Å", "energy_meV_per_magnetic_atom": -1.6}, {"order": "spins opposed in half of the Fe–Fe pairs at 3.30 Å, none at 3.51 Å and none at 4.51 Å", "energy_meV_per_magnetic_atom": -0.9}, {"order": "spins opposed in all of the Fe–Fe pairs at 3.30 Å, all at 3.51 Å and all at 4.51 Å", "energy_meV_per_magnetic_atom": -0.1}, {"order": "parallel spins", "energy_meV_per_magnetic_atom": 0}]}, "structure": {"cell": {"a": 4.509, "b": 9.991, "c": 5.459, "beta": 97.06}, "sites": [["Fe", "4e", 0.3853, 0.1568, 0.5992], ["P", "4e", 0.1444, 0.6104, 0.3452], ["O", "2a", 0, 0, 0], ["O", "4e", 0.1114, 0.2004, 0.2603], ["O", "4e", 0.288, 0.5381, 0.1432], ["O", "4e", 0.3793, 0.6812, 0.524]], "relaxed_in": "r²SCAN+U (U = 2.5 eV on Fe)", "starting_structure": "a measured one from the Crystallography Open Database"}, "ground_state": {"method": "r²SCAN+U", "program": "dft", "energy_above_hull_meV_per_atom": 0}, "notes_on_the_results": {"notes": ["By their coarse meshes of k-points, the list's energies can be several meV off.", "Its volume ends 7% larger than in the measured structure from which it began, which is beyond the usual error.", "Spins are parallel out to 3.30 Å, and opposed in all of the Fe–Fe pairs at 3.51 Å and in none at 4.51 Å. The spins form alternating (100) layers, 1.0 to 3.4 Å apart.", "This is the lowest state found from 14 collinear starts. The list's distances and energies, per Fe, are from rougher runs with fewer k-points, on the structure relaxed from parallel spins. With the full k-points, and relaxed only where that promised a gain, this state lies 2.5 meV per Fe below parallel spins. Relaxing this order promised next to no gain, so its structure is the one to which the parallel start relaxed. The list leaves out further states, from −0.4 up.", "The electrons with a U may settle in several states, and this is the lowest that a search found in this cell."]}}